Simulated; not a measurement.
{"formula": "SrZn2Sb2", "space_group": "Pnma", "property": "orbital make-up of the electronic states", "method": {"name": "r²SCAN+rVV10, with Löwdin's projections of the states", "program": "our DFT code", "known_error": "In our tests on 61 crystals, our DFT code and VASP agreed within 0.05 eV on a centre and 1 point on a share nine times in ten, but another choice of orbitals often changes a share by 10 to 60% of itself, and typically moves a centre by 0.1 eV, or by 0.3 for an early metal's d and 0.7 for a metal's p."}, "notes": ["Our DFT code projects the states on free atoms' orbitals, made orthogonal by Löwdin's method, and our own script averages over energy, so counts and shares are approximate.", "A shell's centre is the mean energy of the middle 80% of its filled states, over all its element's atoms, and its marks are the means around their 10% and 90% points. Its count includes its share of the bonds, so a formally empty shell has one too.", "In our tests against measurement (in arXiv:1505.05245 and arXiv:2007.11150), r²SCAN put the d states of Zn and Cd 1.6 to 3.2 eV too high.", "Energies are from the valence-band top, and states are counted down to −17 eV. A shell may have gaps between its marks, so its centre is a mean and needn't be a level. Weight in a distant band can pull a mark far out, and the centre too.", "The shares of the highest filled and the lowest empty state are means over any states that are degenerate with them. Those within 0.3 eV can differ, since a flatter band nearby can outweigh that state.", "The empty d shell of Sr is projected on for the shares, and not for the counts.", "The d shell of Sr is wide enough to take in part of the neighbours' states, so its weight in the filled states can be too high.", "These states are calculated without spin–orbit coupling, which would split Sb 5p.", "The remaining notes are on the crystal's structure and ground state.", "With spin–orbit coupling a gap in r²SCAN+rVV10 is usually too narrow, so it needn't be nearer the real one than the gap without."], "caution": "Some of these results are doubtful; see the notes after them.", "values": {"filled_shells": {"Zn 3d": {"electrons_per_atom": 10.0, "centre_eV": -7.82, "lower_mark_eV": -8.1, "upper_mark_eV": -7.6}, "Sb 5s": {"electrons_per_atom": 1.8, "centre_eV": -9.66, "lower_mark_eV": -10.8, "upper_mark_eV": -5.2}, "Sb 5p": {"electrons_per_atom": 4.7, "centre_eV": -2.78, "lower_mark_eV": -5.8, "upper_mark_eV": -1.0}}, "shares_within_0.3_eV_of_the_valence_band_top_percent": {"Sb 5p": 82, "Sr 4d": 10, "Zn 3d": 2, "Sb 5s": 1, "the rest": 6}, "shares_within_0.3_eV_of_the_conduction_band_bottom_percent": {"Sr 4d": 24, "Sb 5p": 17, "Sb 5s": 5, "Zn 3d": 1, "the rest": 53}, "shares_of_the_highest_filled_state_percent": {"Sb 5p": 91, "Sr 4d": 4, "Zn 3d": 3, "the rest": 2}, "shares_of_the_lowest_empty_state_percent": {"Sr 4d": 25, "Sb 5s": 9, "Sb 5p": 7, "the rest": 59}}, "structure": {"cell": {"a": 10.352, "b": 4.383, "c": 11.46}, "sites": [["Sr", "4c", 0.2556, 0.25, 0.1926], ["Zn", "4c", 0.0656, 0.25, 0.889], ["Zn", "4c", 0.0816, 0.25, 0.4574], ["Sb", "4c", 0.3363, 0.25, 0.4787], ["Sb", "4c", 0.4681, 0.25, 0.8256]], "relaxed_in": "r²SCAN+rVV10", "starting_structure": "a guess, made by putting other elements into another crystal's structure, and relaxing or resizing it with learned potentials"}, "ground_state": {"method": "r²SCAN+rVV10", "program": "our DFT code", "energy_above_hull_meV_per_atom": 18, "magnetic_order": "none"}, "notes_on_the_results": {"notes": ["The rest of the states lies in shells that aren't named, such as most elements' outer s, or in no orbital, as between the atoms. At the conduction-band bottom it is so large that the named shells are a poor description. Most metals' empty p shells aren't projected on, so their neighbours' counts and shares take in part of that weight.", "The remaining notes are on the crystal's structure and ground state.", "The crystal lies 18 meV per atom above another structure of this formula, a measured one (COD 7221361) in space group P-3m1.", "In r²SCAN+rVV10, a gap as narrow as this crystal's is often half the real one, or less."]}, "run_times": {"this_property": ["Our DFT code, r²SCAN+rVV10 single point with density of states, 2 runs (20 atoms, 63 k-points, 390-point k-mesh for the density of states): 48 to 79 s each on 16 vCPUs.", "Of these, the runs added for the analysis of the shells (methods run: r²SCAN+rVV10) used 21 vCPU-minutes.", "Of these, the runs added for the analysis of the band edges (methods run: r²SCAN+rVV10) used 13 vCPU-minutes.", "A calculation may also rest on runs that weren't added for it."]}}